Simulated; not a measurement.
{"formula": "In2AlN3", "space_group": "Cmc2_1", "property": "point defect", "of": {"defect": "Si on Al's site"}, "method": {"name": "HSE06 supercell at one k-point, with the atoms held where r²SCAN left them after a search in PBEsol, and corrected for its size", "program": "VASP 6.6.1, with our DFT code for the band gap and the permittivities, and pydefect 0.10.1 for the correction", "known_error": "Twenty donors' levels were 0.13 eV from measured ones on average, but the eight deeper than 0.1 eV were 0.3 off and the worst 1.2."}, "notes": ["Charges from +1 to −1 were calculated, in a supercell of 72 atoms whose images lie 10.2 Å apart. There, at one mean-value k-point, away from Γ, VASP relaxed eight defect structures with PBEsol, and then, with r²SCAN, the best at each charge that the defect held. A relaxation stops, often at its first step in the second functional, once it is predicted to gain under 4 meV more in the first or 8 meV in the second, and that gain is counted. One that runs out of steps may have up to 50 meV left. The size correction (after Kumagai and Oba) uses a static permittivity of 10.5 to 12.1 by axis.", "Only the nearest neighbours are listed, so longer bonds may be left out.", "A shallow level's depth isn't the hybrid's own, since the model takes its mass and permittivity from the study in r²SCAN.", "The remaining notes are on the crystal's structure and ground state.", "The gap in r²SCAN is typically 20 to 30% too narrow, by our tests."], "caution": "Some of these results are doubtful; see the notes after them.", "structure": {"cell": {"a": 10.206, "b": 5.874, "c": 5.442}, "sites": [["In", "8b", 0.1619, 0.1736, 0], ["Al", "4a", 0, 0.341, 0.4976], ["N", "4a", 0, 0.3681, 0.1487], ["N", "8b", 0.1512, 0.1817, 0.601]], "relaxed_in": "r²SCAN", "starting_structure": "a calculated one from the Alexandria database"}, "values": {"host_band_gap_eV": 2.06, "stable_charges": [1, 0], "transition_levels": [{"charges": "+1/0", "above_valence_band_eV": 2.04, "below_conduction_band_eV": 0.02, "kind": "shallow donor"}]}, "ground_state": {"method": "r²SCAN", "program": "our DFT code", "energy_above_hull_meV_per_atom": 12, "magnetic_order": "none"}, "notes_on_the_results": {"notes": ["VASP then ran HSE06 on two of the defect's structures and on the perfect cell, with the atoms held. Those are the states that were stable in r²SCAN or might become so, and the hybrid hasn't tested any other charge. The valence-band top is the perfect cell's highest level, moved by r²SCAN's step from its k-point to the true top, and the gap of 2.1 eV is HSE06's by our DFT code.", "As the Fermi level rises through the gap, the defect's charge goes from +1 to 0. (+1/0) is shallow: no deeper state of its electron was found, and a hydrogen-like model with a calculated band mass of 0.17 free-electron masses binds it by roughly 0.019 eV. No negative state was found to be stable in the gap.", "Counting from the valence-band top, the study from r²SCAN's energies, in the same gap, has (+1/0) shallow, about 0.019 eV from the conduction-band bottom by a hydrogen-like model.", "At a charge of +1, it has 4 N at 1.79 Å, where Al had 4 N at 1.90 Å.", "In HSE06 some of the charge is in a band at a charge of 0, so that state is left out.", "At a charge of −1 the extra electrons spread widely from each of the search's usual starting structures that settled in PBEsol, whose conduction band lies too low. So three distorted starting structures were relaxed again at a k-point where that band lies 0.84 eV higher. None gave a settled structure with those electrons localised in the gap. A DX centre isn't ruled out.", "These further numbers aren't settled. A state at a charge of 0 isn't counted, since some of the charge is in a band. If it is counted, then by HSE06's own states, at +1 and 0, (+1/0) lies 0.67 eV inside the conduction band. The energy of so spread an electron depends on the cell. At its one k-point, the perfect crystal's lowest empty level lies 1.03 eV above the conduction-band bottom, and the electron gains up to 0.13 eV by exchange with itself."]}, "run_times": {"this_property": ["Our DFT code, r²SCAN single point (12 atoms, 72 k-points): 8 s on 4 vCPUs (Intel Xeon Platinum 8259CL).", "Our DFT code, HSE06 single point with band energies (12 atoms, 90 k-points, bands at 1 k-point): 50 s on 16 vCPUs (AMD EPYC).", "Our DFT code, r²SCAN single point with band energies (12 atoms, 150 k-points, bands at 4 k-points): 12 s on 4 vCPUs (AMD EPYC).", "Our DFT code, r²SCAN DFPT Γ-point phonons, permittivity and Born charges with their ground state (12 atoms, 144 k-points, 576-point k-mesh for the density and further k-points of its own for the field's response): 8.1 min on 4 vCPUs (Intel Xeon 6975P-C).", "pydefect, finite-size charge corrections, 8 runs: 2 s each on 4 vCPUs, summing to 16 s.", "Its runs, timed or not, include those on the perfect crystal, and the semilocal search for the defect's structures."]}}